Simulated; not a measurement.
{"formula": "AgScSnSe4", "space_group": "Imma", "property": "lattice thermal conductivity", "of": {"temperature_K": 300}, "method": {"name": "the phonons' Boltzmann equation with three-phonon, four-phonon and isotope scattering but none by electrons, and wave-like tunnelling between branches, on forces from r²SCAN+rVV10", "program": "The DFT code, phono3py 4.13 and FourPhonon 1.3, with our own scripts for the force constants", "known_error": "In our test of r²SCAN near 300 K on 44 crystals that are bonded in three dimensions, it lay typically 13% above single crystals' measured values and 50% above polycrystals', and one in ten was off by a factor of 2. None of those was a metal or a magnet, or held hydrogen."}, "notes": ["The crystal is taken as perfectly ordered, and any mixing of its elements on one kind of site, as in a solid solution, would usually lower the conductivity, and greatly if their masses differ widely.", "The conductivity is a mean over directions, for the perfect lattice as it is at 0 K, whether or not that survives to this temperature.", "The force constants were fitted to the forces in 100 randomly displaced supercells, without the long-range forces of Born charges, which need a gap.", "The strongest bonds set the cubic forces' share, which says little of a loosely held atom.", "The carriers' medians are weighted by the heat that each mode carries, and that of the free path needn't be the product of the other two. These medians follow whichever modes still carry the heat, so more scattering can raise them.", "Branches are counted from the lowest at each wavevector.", "The phonons' mesh has 630 wavevectors, and a listed mode's share of the heat is that of all its equivalent wavevectors together. The modes nearest Γ also stand for the longer waves that the mesh misses, so their shares, and those of the lowest frequencies, depend on the mesh.", "Tunnelling between branches is in the conductivity, and is left out of the shares of the heat and of the medians.", "An element's sites are numbered in the order in which the structure lists them.", "The heat capacity and the diffusivity too are the vibrations' alone.", "The supercells' electrons are smeared by 0.2 eV, which weakens any anomaly that comes from the Fermi surface.", "Wavevectors q are in the reciprocal axes of the conventional cell.", "The values leave out spin–orbit coupling.", "The remaining notes are on the crystal's structure and ground state.", "r²SCAN+rVV10 puts Cu's and Ag's filled d levels too high, so such a compound's gap is typically 0.6 to 1.1 eV too narrow, and can close."], "structure": {"cell": {"a": 7.874, "b": 8.018, "c": 11.218}, "sites": [["Ag", "4e", 0, 0.25, 0.636], ["Sc", "4c", 0.25, 0.25, 0.25], ["Sn", "4a", 0, 0, 0], ["Se", "8h", 0, 0.0199, 0.2406], ["Se", "8i", 0.2362, 0.25, 0.0061]], "relaxed_in": "r²SCAN+rVV10", "starting_structure": "a calculated one from the Alexandria database"}, "values": {"conductivity_W_per_m_K": 1.8, "conductivity_by_axis_W_per_m_K": {"a": 1.9, "b": 1.8, "c": 1.8}, "isotopically_pure_conductivity_W_per_m_K": 1.9, "conductivity_in_100_nm_grains_W_per_m_K": 1.2, "conductivity_by_axis_within_one_100_nm_grain_W_per_m_K": {"a": 1.4, "b": 1.2, "c": 1.0}, "frequency_below_which_heat_is_carried_in_100_nm_grains_cm-1": {"50%": 35, "90%": 145}, "percent_of_heat_by_the_lowest_three_branches_in_100_nm_grains": 58, "lattice_thermal_diffusivity_mm2_per_s": 1.2, "isochoric_heat_capacity_MJ_per_m3_K": 1.57, "heat_carriers": {"median_free_path_nm": 55, "median_speed_km_per_s": 1.9, "median_lifetime_ps": 22, "percent_of_heat_capacity_that_carries_half_the_heat": 0.39}, "frequency_below_which_heat_is_carried_cm-1": {"50%": 26, "90%": 99}, "percent_of_heat_by_frequency_cm-1": {"0 to 20": 35, "20 to 40": 37, "40 to 60": 7, "60 to 80": 6, "80 to 100": 5, "100 to 120": 2, "120 to 140": 2, "140 to 160": 1, "160 to 180": 1, "over 180": 5}, "percent_of_heat_by_branch": {"1": 19, "2": 34, "3": 21, "4": 1, "5": 3, "6": 1, "7 to 42": 21}, "modes_that_carry_the_most_heat": [{"branch": 2, "at": "q = (0, 0, 1/5)", "equivalent_wavevectors": 2, "frequency_cm-1": 13, "speed_km_per_s": 2.1, "lifetime_ps": 250, "percent_of_heat": 5.1}, {"branch": 2, "at": "q = (0, 1/7, 0)", "equivalent_wavevectors": 2, "frequency_cm-1": 13, "speed_km_per_s": 2.2, "lifetime_ps": 200, "percent_of_heat": 4.5}, {"branch": 3, "at": "q = (1/9, 0, 0)", "equivalent_wavevectors": 2, "frequency_cm-1": 18, "speed_km_per_s": 3.8, "lifetime_ps": 80, "percent_of_heat": 3.7}, {"branch": 3, "at": "q = (0, 1/7, 0)", "equivalent_wavevectors": 2, "frequency_cm-1": 25, "speed_km_per_s": 4.1, "lifetime_ps": 40, "percent_of_heat": 3.1}, {"branch": 3, "at": "q = (0, 0, 1/5)", "equivalent_wavevectors": 2, "frequency_cm-1": 22, "speed_km_per_s": 3.6, "lifetime_ps": 46, "percent_of_heat": 2.8}, {"branch": 2, "at": "q = (1/9, 0, 1/5)", "equivalent_wavevectors": 4, "frequency_cm-1": 14, "speed_km_per_s": 1.9, "lifetime_ps": 100, "percent_of_heat": 2.8}, {"branch": 3, "at": "q = (1/9, 1/7, 0)", "equivalent_wavevectors": 4, "frequency_cm-1": 28, "speed_km_per_s": 3.7, "lifetime_ps": 25, "percent_of_heat": 2.5}, {"branch": 1, "at": "q = (1/9, 1/7, 0)", "equivalent_wavevectors": 4, "frequency_cm-1": 15, "speed_km_per_s": 2.0, "lifetime_ps": 80, "percent_of_heat": 2.4}], "heat_capacity_weighted_anharmonic_linewidth_percent_of_frequency": 3.4, "cubic_forces_at_classical_thermal_displacements_percent_of_harmonic": 22, "four_phonon_percent_of_heat_carrying_phonons_scattering": 14, "tunnelling_percent_of_conductivity": 11}, "ground_state": {"method": "r²SCAN+rVV10", "program": "dft", "energy_above_hull_meV_per_atom": 20, "magnetic_order": "none"}, "notes_on_the_results": {"notes": ["In r²SCAN+rVV10 the crystal has no gap, or one of under 0.1 eV. Heat that electrons carry, which is most of a good metal's, is left out, and so is their scattering of phonons. In our test, InAs, InSb and black phosphorus, whose calculated gaps are under 0.1 eV, came within 13% of their measured conductivities. Cu, TiC and θ-TaN came within 15% of the lattice's part in published calculations that have that scattering, but W was 4 times as high. Al was about 2 to 3.5 times as high as published even without it. TiN, HfN, TaC and NbC, which were checked for their high values, were 4 to 9 times as high as published lattice parts.", "The conductivity would be 15% higher without four-phonon scattering, and unchanged in the relaxation-time approximation.", "Our own correction for the longest sound waves, which phono3py's mesh samples poorly, gives 16% of the conductivity.", "The grains' walls are taken to scatter every phonon. The conductivity in grains includes 0.20 W/(m K) of tunnelling, which was calculated again with the walls' scattering added to the modes' widths. The values by axis within one grain include tunnelling.", "Tunnelling isn't calculated again for the mean values without four-phonon scattering and with one isotope of each element, but is held at 0.20 W/(m K).", "By the fitted force constants, the lowest optical mode at Γ is 43 cm⁻¹, with 46% of its kinetic energy on Se (44% on Se1) and 46% on Sn; and the lowest mode of the waves that double the cell, at q = (0, 1/2, 1/2), is 25 cm⁻¹, moving the atoms mostly along a, with 47% of its kinetic energy on Se (30% on Se1 and 17% on Se2), 30% on Ag, 12% on Sn and 12% on Sc. Under 40 cm⁻¹ the fit can be off by tens of cm⁻¹, and can hide a weak instability. A mode can be low because its atoms are heavy, so these shares needn't show which atom is held most loosely.", "A separate calculation of its harmonic spectrum, by frozen waves, found no imaginary mode at its own wavevectors."]}, "run_times": {"this_property": ["Drawing of randomly displaced supercells: 2 s on 4 vCPUs (AMD EPYC).", "r²SCAN+rVV10 single point, 104 runs: from 15 s (56 atoms, 9 k-points) to 4.5 min (70 atoms, 24 k-points) on 16 vCPUs, summing to 90 min.", "phono3py and FourPhonon, phonon Boltzmann transport with three-phonon scattering and randomly sampled four-phonon processes, after a fit of force constants to given forces (14 atoms, 630 three-phonon q-points): 4.1 min on 16 vCPUs (Intel Xeon).", "Together these used 25 vCPU-hours."]}}